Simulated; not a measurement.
{"formula": "Rb2ZnSnBr6", "space_group": "R-3", "property": "band gap", "method": {"name": "HSE06, without phonons or spin–orbit coupling, but for the values that name the coupling", "program": "dft", "known_error": "In our tests on 31 oxides and halides of Zn, Cd, Ga, In, Ge, Sn or Sb, HSE06's gap was nearly always narrower than the measured one, by 0.55 eV on average."}, "notes": ["The change that spin–orbit coupling makes to the gap is from HSE06 made self-consistent with it.", "Coordinates of k are in the reciprocal axes of the conventional cell."], "structure": {"cell": {"a": 7.789, "c": 18.449}, "sites": [["Rb", "6c", 0, 0, 0.248], ["Zn", "3a", 0, 0, 0], ["Sn", "3b", 0, 0, 0.5], ["Br", "18f", 0.0216, 0.4532, 0.747]], "relaxed_in": "r²SCAN+rVV10", "starting_structure": "a calculated one from the Alexandria database"}, "values": {"band_gap_eV": 2.11, "gap_type": "indirect", "valence_top_at": "zone-boundary point k = (0, 0.5, 1)", "conduction_bottom_at": "zone-boundary point k = (0.5, 0, 0.5)", "least_direct_gap_eV": 2.84, "least_direct_gap_at": "zone-boundary point k = (0.5, 0, 0.5)", "band_gap_with_spin_orbit_eV": 2.08, "least_direct_gap_with_spin_orbit_eV": 2.79}, "ground_state": {"method": "r²SCAN+rVV10", "program": "dft", "energy_above_hull_meV_per_atom": 61, "band_gap_eV": 1.67, "band_gap_with_spin_orbit_eV": 1.64, "magnetic_order": "none"}, "notes_on_the_results": {"notes": ["The remaining notes are on the crystal's structure and ground state.", "The crystal's relaxation began in space group R3 with 10 atoms in the primitive cell, and ended within 0.03 Å of the higher symmetry of space group R-3."]}, "run_times": {"this_property": ["HSE06 single point with band energies, 3 runs (10 atoms): from 7 s (3×3×3 k-mesh, bands at 1 k-point) to 10 s (16 k-points, bands at 1 k-point) on 16 vCPUs, summing to 25 s.", "HSE06+SOC single point with band energies (10 atoms, 16 k-points, bands at 1 k-point): 64 s on 16 vCPUs (Intel Xeon).", "Together these used 24 vCPU-minutes."]}}